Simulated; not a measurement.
{"formula": "HgMn2SnCl8", "space_group": "P2/m", "property": "magnetic ground state among collinear orders", "method": {"name": "r²SCAN+U+rVV10 (U = 1.7 eV on Mn)", "program": "dft", "known_error": "On oxides and halides with a U in our tests, it told rightly whether a magnet has a net moment or is an antiferromagnet in 158 of 184, missed measured ordered moments by 0.3 μB on average, and gave an order to 10 of 11 that really have none. Its competing phases and elements may have used any of our builds. Put on one zero, their energies agreed within 0.13 meV per atom in nine of ten, but about one magnetic run in fifty ended in another state."}, "notes": ["The moments are spins alone, and a site's is that within a sphere whose radius is about 0.4 of its atom's shortest bond.", "A label such as Cl1 counts that element's sites, in the structure's order.", "The values with spin–orbit coupling rest on a further run, with no atom moved and the spins started along c. All the others leave it out.", "In our tests on five chlorides and bromides, the gap in r²SCAN with a U was up to 1.5 eV too narrow."], "caution": "Some of these results are doubtful; see the notes after them.", "structure": {"cell": {"a": 6.023, "b": 7.757, "c": 6.373, "beta": 90.37}, "sites": [["Hg", "1a", 0, 0, 0], ["Mn", "2l", 0.5, 0.2439, 0.5], ["Sn", "1b", 0, 0.5, 0], ["Cl", "2m", 0.2653, 0, 0.6481], ["Cl", "2n", 0.2752, 0.5, 0.6404], ["Cl", "4o", 0.2615, 0.2372, 0.1694]], "relaxed_in": "r²SCAN+U+rVV10 (U = 1.7 eV on Mn)", "starting_structure": "a calculated one from the Alexandria database"}, "values": {"magnetic_order": "antiferromagnetic", "kind_of_order_is_decided_in_this_method": true, "net_moment_μB_per_formula_unit": 0.0, "site_moments_μB": {"Mn": [4.5, -4.5], "Cl1": [0.04, -0.04], "Cl2": [0.04, -0.04]}, "with_spin_orbit": {"sizes_of_spin_moments_μB": {"Mn": 4.5}}, "without_it_on_the_same_k_points": {"sizes_of_spin_moments_μB": {"Mn": 4.5}}, "list_of_orders": [{"order": "the ground state's order (spins opposed in none of the Mn–Mn pairs at 3.78 Å, none at 3.97 Å, all at 6.02 Å and all at 6.37 Å)", "energy_meV_per_magnetic_atom": -2.7}, {"order": "spins opposed in none of the Mn–Mn pairs at 3.78 Å, none at 3.97 Å, all at 6.02 Å and none at 6.37 Å", "energy_meV_per_magnetic_atom": -2.7}, {"order": "spins opposed in none of the Mn–Mn pairs at 3.78 Å, none at 3.97 Å, none at 6.02 Å and all at 6.37 Å", "energy_meV_per_magnetic_atom": -2.6}, {"order": "spins opposed in none of the Mn–Mn pairs at 3.78 Å, all at 3.97 Å, all at 6.02 Å and all at 6.37 Å", "energy_meV_per_magnetic_atom": -2.3}, {"order": "spins opposed in all of the Mn–Mn pairs at 3.78 Å, none at 3.97 Å, all at 6.02 Å and none at 6.37 Å", "energy_meV_per_magnetic_atom": -2.2}, {"order": "parallel spins", "energy_meV_per_magnetic_atom": 0}]}, "ground_state": {"method": "r²SCAN+U+rVV10", "program": "dft", "energy_above_hull_meV_per_atom": 71}, "notes_on_the_results": {"notes": ["By their coarse meshes of k-points, the list's energies can be several meV off.", "Spins are parallel out to 3.97 Å, and opposed in all of the Mn–Mn pairs at 6.02 Å and in all at 6.37 Å. The spins form alternating (1 0 −1) layers, 4.4 Å apart.", "This is the lowest state found from 16 collinear starts. The list's distances and energies, per Mn, are from rougher runs with fewer k-points, on the structure relaxed from parallel spins. With the full k-points, and relaxed only where that promised a gain, this state lies 2.6 meV per Mn below parallel spins. Relaxing this order promised next to no gain, so its structure is the one to which the parallel start relaxed. The list leaves out further states, from −1.8 up."]}}